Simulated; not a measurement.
{"step": "a step that breaks N7–H293 and N183–H294 and forms N183–H293, which the search gave in place of N• + H₂ → N–H + H", "site": "a dangling bond on N, backed by two Si", "place": "1.8 Å into the amorphous Si₃N₄ from interface 2, the N face, (000-1), of GaN under Si₃N₄", "stack": "Si₃N₄ on the polar faces of GaN", "model": "The clean cell has 292 atoms and is 11.5 × 11.5 Å in the plane. It repeats 12 Å of GaN and 11 Å of amorphous Si₃N₄, with no vacuum. In the plane the GaN has r²SCAN's lattice constant (a = 3.184 Å). The film is one small network of about 3.0 g/cm³, which stands in for the glass. 10% of its atoms are H, which its band edges and permittivity leave out. Interface 1 has 13 Ga–N bonds to the film. Interface 2 has seven N–Si bonds to the film, with three threefold N atoms left unbonded to it. Both faces' bonding was chosen by counting electrons, to fill every bond and to offset the crystal's polarisation. In r²SCAN the highest filled level, which lies mostly on N in the film, is 0.4 eV over the channel's valence edge. The cell has one twofold N atom, five fourfold N atoms and one fivefold Si atom. The cell is one of 48 networks that were annealed by switching bonds under a model of springs, with 21 H atoms on chosen sorts of site. The learned potential PET-MAD relaxed the lowest, and r²SCAN chose among eight for a low energy, a clean gap, a small field in the channel and a usual density. The cell was aged until 47 anneals and pushes with PET-MAD proposed nothing that r²SCAN put 0.01 eV lower. r²SCAN then relaxed its atoms and its period. A real interface has many local structures, and this is only one.", "method": "Plane-wave PAW DFT in our DFT code, with waves that fade out about a cutoff of 510 eV and end at 561, the one k-point (¼, ¼, ¼) and 0.01 eV of Gaussian smearing. A model of springs sketched routes for this step, with its possible partners and the sides from which they meet. PET-MAD and another learned potential followed those, and proposed 3 routes. The meta-GGA r²SCAN took a single point at each one's top, and relaxed the ends of each, with all atoms free in a fixed lattice. It ran a climbing-image nudged elastic band of five inner images on 1 of them. The screened hybrid HSE06 then relaxed that route's ends and band again. The values in the double range-separated hybrid HISS and the long-range corrected hybrid LC-ωPBE are single points on HSE06's structures. The values in r²SCAN+rVV10 and the GGA RPBE are single points on r²SCAN's structures. The periodic images of each stage's fitted dipole are removed by this study's own model of layered dielectrics. Every functional's start, top and end were solved with a search for lower electronic states. This is one step at one site of one model, and another mechanism can be lower. The energies have no vibrations, tunnelling or temperature.", "known_errors": "Against 10 measured activation energies of H₂'s reaction with dangling bonds and of the H's loss, with zero-point terms, HSE06 was 0.35 eV off on average (16% of their size). That missed our marks, but beat predicting no change between like cases. The others' mean misses were: HISS 0.36 eV (17%), r²SCAN 0.39 eV (18%). At the Si and Ge of a channel, its barriers counted from H₂ in the gas were on average 0.33 eV too low (21%), and its energies to free an H atom 0.48 eV too high (18%). Some of the measured barriers count from H₂ dissolved in the oxide, which could move that first error by 0.1 eV (6%) either way. Those are all in Si, SiGe, SiC or SiO₂, and no other material's, passivant's or step's energy was checked. In 162 cases drawn at random, a wider search from another seed found a top over 0.1 eV lower in r²SCAN for 11, by up to 1.05 eV (65% of its barrier). In 124 cases, VASP's r²SCAN barrier on the same structures differed by 0.01 eV on average (0.9%). A site alone was relaxed once from the clean stack's structure, with no search for lower forms. ", "notes": ["The path was begun for the named step, so a more direct one between these ends can be much lower.", "In HSE06 and r²SCAN the step between the relaxed ends differs from its name, as N7–H293 also breaks and H293–H294 is parted at both ends.", "In HSE06 the program warned that an end may lie above its minimum, which would make the barrier from it too low.", "In HSE06 the path passes a well of at least 0.21 eV, so it is more than one step, and only one of its tops was climbed.", "In HSE06 the path dips at least 0.21 eV under its start on that side of the top, so the barrier from that dip is higher.", "In r²SCAN the H that is given off ends bonded to Si223, and not as a free atom.", "In r²SCAN the path from the end has to climb at least 0.39 eV out of a well past the top, which is more than its barrier. So no rate is given that way.", "In r²SCAN the path passes a well of at least 0.39 eV, so it is more than one step, and only one of its tops was climbed.", "In r²SCAN another route's end, with the products placed otherwise, lies 1.89 eV under this one's, so the barrier from there is that much higher.", "The two paths differ in whether Si223–H294 changes, so some of the functionals' spread may come from that.", "In HSE06, HISS, LC-ωPBE, r²SCAN, r²SCAN+rVV10 and RPBE the start has an electron in the stack's own bands, or on atoms further from the site. Its energy then may depend on this thin cell, so no barrier or reaction energy uses it."], "conventions": "The reaction energy is the end's less the start's. Each is this route's own local minimum, with the reactants or the products side by side, and their lowest form can lie well under it. Atoms keep their numbers in the clean stack, but for added ones and the site's own H, which follow those, and z runs across the layers. Each near atom is given in one periodic image, so a bond may cross the cell's edge. An IAO charge is an atom's charge in our DFT code's intrinsic atomic orbitals.", "bonds_in_HSE06": {"broken": ["N7–H293", "N183–H294"], "formed": ["N183–H293"]}, "reverse_barrier_eV": {"HSE06": 0.1, "HISS": 0.18, "LC-ωPBE": 0.19, "r²SCAN": 0.12, "r²SCAN+rVV10": 0.12, "RPBE": 0.06}, "eV over the neutral dangling bond alone and H₂ in the gas": {"top": {"HSE06": 0.09, "HISS": 0.2, "LC-ωPBE": 0.16, "r²SCAN": 0.13, "r²SCAN+rVV10": 0.0, "RPBE": 0.44}, "end": {"HSE06": -0.01, "HISS": 0.02, "LC-ωPBE": -0.03, "r²SCAN": 0.01, "r²SCAN+rVV10": -0.12, "RPBE": 0.39}}, "eV over the neutral passivated site alone and a free H atom": {"top": {"HSE06": 0.31, "HISS": 0.46, "LC-ωPBE": 0.5, "r²SCAN": 0.12, "r²SCAN+rVV10": 0.04, "RPBE": 0.29}, "end": {"HSE06": 0.2, "HISS": 0.28, "LC-ωPBE": 0.31, "r²SCAN": 0.0, "r²SCAN+rVV10": -0.08, "RPBE": 0.23}}, "reaction_energy_between_the_separated_parts_eV": {"HSE06": -0.22, "HISS": -0.26, "LC-ωPBE": -0.34, "r²SCAN": 0.01, "r²SCAN+rVV10": -0.04, "RPBE": 0.16}, "paths": {"HSE06": {"distance_along_it_angstrom": [0.0, 0.68, 1.73, 2.78, 3.58, 4.45, 5.01], "uncorrected_energy_eV": [0.0, -0.21, 0.64, 0.59, 0.65, 1.99, 1.89], "lengths_angstrom": {"N7–H293": [1.02, 1.02, 1.1, 2.21, 2.42, 2.51, 2.49], "N183–H293": [2.77, 2.79, 1.85, 1.04, 1.03, 1.03, 1.03], "N183–H294": [1.03, 1.03, 1.03, 1.03, 1.02, 1.44, 2.05], "H293–H294": [2.43, 2.42, 2.02, 1.58, 1.59, 1.85, 2.24]}}, "r²SCAN": {"distance_along_it_angstrom": [0.0, 0.8, 1.59, 2.27, 3.08, 3.76, 4.37], "uncorrected_energy_eV": [0.0, 0.17, 1.42, 1.02, 1.07, 2.02, 1.89], "lengths_angstrom": {"N7–H293": [1.02, 1.03, 1.37, 2.11, 2.34, 2.49, 2.47], "N183–H293": [2.76, 2.38, 1.45, 1.05, 1.04, 1.03, 1.03], "N183–H294": [1.03, 1.03, 1.04, 1.04, 1.03, 1.43, 2.12], "Si223–H294": [3.07, 3.05, 3.01, 2.96, 2.91, 2.26, 1.83], "H293–H294": [2.42, 2.27, 1.84, 1.58, 1.6, 1.85, 2.29]}}}, "hydrogen's_vibrations_in_r²SCAN": {"moving_atoms_with_all_others_held": ["H293", "H294"], "harmonic_modes_per_cm": {"start": [496, 911, 958, 1193, 3185, 3296], "top": ["681i", 689, 1000, 1125, 1230, 3146], "end": [528, 609, 688, 827, 1249, 3193], "H₂ in the gas": [4437]}, "zero_point_energy_to_add_eV": {"barrier": {"H": -0.177, "D": -0.125}, "top_over_H₂_in_the_gas": {"H": 0.17, "D": 0.12}, "reverse_barrier": {"H": 0.006, "D": 0.004}, "reaction_energy": {"H": -0.182, "D": -0.129}}}, "rates": {"about": "Estimates as (kT/h) exp(−barrier/kT), with any zero-point term above, and with no entropy or tunnelling. They are for atoms that already lie as at that end, so the supply of a reactant isn't in them. A barrier under 0.15 eV has none, nor has a path with no top between its ends, or an end that is held or that lies over a dip. The isotope ratio is from the harmonic partition functions of the modes above. An error of 0.1 eV is a factor of 18 at 125 °C, and of 6 at 400 °C.", "reverse at 125 °C": {"log10_per_second": {"HISS": 10.6, "LC-ωPBE": 10.4}, "spread_in_decades": 0.2, "rate_over_that_with_D_for_every_moving_H": 1.2}, "reverse at 400 °C": {"log10_per_second": {"HISS": 11.8, "LC-ωPBE": 11.7}, "spread_in_decades": 0.1, "rate_over_that_with_D_for_every_moving_H": 1.3}}, "electrons_in_HSE06": {"gap of GaN, eV": 3.21, "start": {"iao_charges": {"H293": 0.31, "H294": 0.3, "N183": -1.02}, "hirshfeld_spins": {"Ga25": 0.04, "Si221": 0.04, "N9": 0.02, "Ga30": 0.02}}, "top": {"iao_charges": {"H293": 0.33, "H294": 0.03, "N183": -0.85}, "hirshfeld_spins": {"H294": 0.25, "N183": 0.17, "Si223": 0.15, "N235": 0.06}, "localised orbitals over the valence edge of GaN": [{"eV": 2.37, "spin": "up", "filling": 1.0, "largest_shares": {"H294": 0.35, "N183": 0.16, "Si223": 0.07, "N235": 0.06}}, {"eV": 4.47, "spin": "down", "filling": 0.0, "largest_shares": {"H294": 0.15, "N183": 0.05, "Si221": 0.05, "Si223": 0.04}}]}, "end": {"iao_charges": {"H293": 0.32, "H294": -0.01, "N183": -0.95}, "hirshfeld_spins": {"H294": 0.39, "N235": 0.12, "N183": 0.1, "Si223": 0.1}, "localised orbitals over the valence edge of GaN": [{"eV": 0.63, "spin": "up", "filling": 1.0, "largest_shares": {"H294": 0.27, "N235": 0.16, "N183": 0.12, "N270": 0.05}}, {"eV": 3.29, "spin": "down", "filling": 0.0, "largest_shares": {"H294": 0.44, "N235": 0.1, "N183": 0.07}}]}}, "ends_in_HSE06": {"start": [{"atom": "H293", "bonds_angstrom": {"N7": 1.021}}, {"atom": "H294", "bonds_angstrom": {"N183": 1.026}}, {"atom": "N183", "bonds_angstrom": {"H294": 1.026, "Si221": 1.78, "Si204": 1.814}, "bond_angles_degrees": [105.6, 109.8, 143.8]}], "end": [{"atom": "H293", "bonds_angstrom": {"N183": 1.027}}, {"atom": "H294", "bonds_angstrom": {}}, {"atom": "N183", "bonds_angstrom": {"H293": 1.027, "Si221": 1.79, "Si204": 1.826}, "bond_angles_degrees": [103.5, 105.2, 145.7]}]}, "near_atoms_in_HSE06_angstrom": {"start": {"H294": [-0.11, 0.26, 0.95], "N183": [0.6, -0.36, 1.37], "H293": [-1.16, 1.01, 3.01], "Si223": [-1.86, 0.59, -1.57], "N235": [-1.34, 1.78, -0.33], "Si204": [-0.06, -2.04, 1.2], "N237": [-0.67, -2.39, -0.4], "N282": [1.67, -1.47, -1.24], "Si228": [0.06, -1.79, -1.84], "H180": [1.02, 1.46, -2.14], "Si221": [2.06, 0.58, 1.77], "N270": [-0.91, -0.56, -2.54], "N179": [1.89, 1.53, -1.61], "Si226": [2.62, 0.01, -1.31], "N268": [-2.77, -0.75, -0.76], "N263": [-1.79, -2.0, 1.68], "N251": [3.25, 0.28, 0.39], "N173": [0.89, -3.38, 1.62], "H161": [-0.39, -2.1, 3.23], "N248": [-0.4, 3.61, 1.47], "N249": [-3.66, 0.26, 1.77], "N9": [2.11, 0.3, 3.63], "N7": [-1.08, 1.06, 4.02], "N259": [-3.23, 2.94, 1.71], "Ga25": [0.77, 1.6, 4.49], "Ga19": [-1.56, -0.71, 4.7], "Ga20": [-2.43, 2.32, 4.67]}, "top, those over 0.1 Å from the start": {"H294": [0.0, 0.0, 0.0], "N183": [0.54, -0.31, 1.3], "H293": [-0.21, 0.16, 1.83], "Si223": [-1.67, 0.55, -1.48], "N235": [-1.41, 1.88, -0.3], "H180": [0.95, 1.48, -1.94]}, "end, those over 0.1 Å from the start": {"H294": [-0.27, 0.14, -0.33], "H293": [-0.17, 0.11, 1.9], "Si223": [-1.74, 0.56, -1.53], "N235": [-1.41, 1.87, -0.35]}}, "run_times": ["r²SCAN relaxation in our DFT code (292 atoms): 60 s on 16 vCPUs (AMD EPYC).", "r²SCAN single point with a search for lower states in our DFT code, 5 runs (291 to 293 atoms): 124 to 352 s each on 16 vCPUs (AMD EPYC, Intel Xeon).", "sketches of the reaction's routes from a model of springs: 4 s on 2 vCPUs (Intel Xeon).", "searches for saddles and their ends with a learned potential, and not DFT (293 atoms): 37 s on one shared H100.", "r²SCAN single point in our DFT code, 3 runs (293 atoms): 76 to 100 s each on 16 vCPUs (AMD EPYC).", "r²SCAN relaxation of a reaction's end in our DFT code, 7 runs (291 to 293 atoms): 162 to 1,389 s each on 16 vCPUs (AMD EPYC, Intel Xeon).", "search of the reaction's routes with the learned potential PET-MAD (293 atoms): 1,171 s on 16 vCPUs (AMD EPYC).", "r²SCAN elastic band in our DFT code (293 atoms): 1,818 s on 32 vCPUs (Intel Xeon).", "HSE06 relaxation in our DFT code (292 atoms): 520 s on 16 vCPUs (AMD EPYC).", "HSE06 single point with a search for lower states in our DFT code (292 atoms): 599 s on 32 vCPUs (AMD EPYC).", "HSE06 relaxation of a reaction's end in our DFT code, 2 runs (291 to 293 atoms): 27 to 34 s each on one H100.", "HSE06 relaxation of a reaction's end in our DFT code (293 atoms): 770 s on 32 vCPUs (AMD EPYC).", "HSE06 elastic band in our DFT code (293 atoms): 419 s on one H100.", "HSE06 single point with a search for lower states in our DFT code, 4 runs (291 to 293 atoms): 42 to 53 s each on one H100.", "HISS single point with a search for lower states in our DFT code, 4 runs (291 to 293 atoms): 53 to 83 s each on one H100.", "HISS single point with a search for lower states in our DFT code (292 atoms): 620 s on 32 vCPUs (AMD EPYC).", "RPBE single point with a search for lower states in our DFT code, 5 runs (291 to 293 atoms): 113 to 231 s each on 16 vCPUs (AMD EPYC, Intel Xeon).", "r²SCAN+rVV10 single point with a search for lower states in our DFT code, 5 runs (291 to 293 atoms): 159 to 379 s each on 16 vCPUs (AMD EPYC, Intel Xeon).", "LC-ωPBE single point with a search for lower states in our DFT code, 4 runs (291 to 293 atoms): 79 to 142 s each on one H100.", "LC-ωPBE single point with a search for lower states in our DFT code (292 atoms): 79 s on one H200.", "r²SCAN displacements of hydrogen in our DFT code, 3 runs (293 atoms): 662 to 2,292 s each on 16 vCPUs (AMD EPYC, Intel Xeon)."]}